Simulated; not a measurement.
{"formula": "Y3SbO7", "space_group": "P-1", "property": "spin–orbit splittings at the band edges", "method": {"name": "r²SCAN with spin–orbit coupling", "program": "dft", "known_error": "In our tests on 11 semiconductors with no atom heavier than tellurium, r²SCAN's split-off energies were typically 5% under the measured ones (in Carrier and Wei, arXiv:cond-mat/0403409), while its gaps are usually too narrow, and its spin splittings have had only one test against measurement (Sakano et al., arXiv:1205.3005)."}, "notes": ["The bands, and so the gap, were made self-consistent with spin–orbit coupling, with no atom moved.", "The crystal has an inversion, which with time reversal keeps every level twofold, so no band's spins are split.", "Coordinates of k are in the reciprocal axes of the conventional cell.", "The remaining notes are on the crystal's structure and ground state.", "The gap in r²SCAN is typically 20 to 30% too narrow, by our tests."], "structure": {"cell": {"a": 6.373, "b": 6.429, "c": 7.508, "alpha": 73.21, "beta": 89.81, "gamma": 81.93}, "sites": [["Y", "2i", 0.262, 0.4721, 0.3858], ["Y", "2i", 0.2647, 0.4652, 0.8831], ["Y", "2i", 0.4602, 0.9947, 0.2514], ["Sb", "1a", 0, 0, 0], ["Sb", "1b", 0, 0, 0.5], ["O", "2i", 0.0713, 0.6684, 0.6106], ["O", "2i", 0.0758, 0.6788, 0.047], ["O", "2i", 0.0971, 0.9356, 0.2669], ["O", "2i", 0.2886, 0.0635, 0.5165], ["O", "2i", 0.2902, 0.0664, 0.9528], ["O", "2i", 0.4412, 0.3513, 0.1656], ["O", "2i", 0.4548, 0.3612, 0.6573]], "relaxed_in": "r²SCAN", "starting_structure": "a guess, made by putting other elements into another crystal's structure, and relaxing or resizing it with learned potentials"}, "values": {"r²SCAN_gap_without_the_coupling_eV": 4.03, "r²SCAN_gap_with_the_coupling_eV": 4.03, "valence_top_at": "near k = (−0.5, 0.08, 0.37)", "conduction_bottom_at": "Γ", "valence_spin_splitting_meV": 0, "valence_spin_splitting_coefficient_α_eV_Å": 0, "conduction_spin_splitting_meV": 0, "conduction_spin_splitting_coefficient_α_eV_Å": 0}, "ground_state": {"method": "r²SCAN", "program": "dft", "energy_above_hull_meV_per_atom": 0, "magnetic_order": "none"}, "notes_on_the_results": {"notes": ["Without the coupling, neither edge is a threefold level that lies clear of the other bands, so no split-off energy is given."]}, "run_times": {"this_property": ["r²SCAN+SOC single point with band energies (22 atoms, 36 k-points, with a search for the band edges over many further k-points): 25 s on 16 vCPUs (AMD EPYC)."]}}